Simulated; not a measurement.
{"material": "Cu(111) on CaO(001) (rock salt structure)", "family": "metal films on oxides and halides", "design": {"metal": "Cu(111)", "substrate": "CaO(001)"}, "interface": "Cu(111) on CaO(001) (rock salt structure)", "metal_structure": "fcc", "model": "A clean film on a clean face, at 0 K. It is strained to a common cell with at least six of its atoms to a layer, and never to a smaller one or a multiple of that, even where the two lattices match, so it usually meets the face at many different sites. The work of adhesion is the work to part them, or twice the metal's surface energy if that is less. The contact angle follows from it by the Young–Dupré equation.", "method": "r²SCAN+rVV10 with PAW at 450 eV, in the DFT code. The learned potential PET-MAD searched for the face's reconstruction and the film's placing, and DFT relaxed the lowest that it found, with the ceramic's lower half held and the film's outer layers rigid. There is no dipole correction. Each material's crystal and surface energy, and an insulator's band edges, were calculated once beforehand, and aren't among this design's timed runs.", "check_against_measurements": {"summary": "The work of adhesion was compared with published wetting, mostly read at second hand (Harding 1970, Ogino 1973, Li 1992, Gladkikh 2015, and others). Nearly all is of liquid drops, whose works were divided by 0.78, the median ratio of the liquids' measured tensions to the calculated surface energies. On 46 pairs, changes were 0.73 J/m² off, against 0.84 for predicting none, but changes of substrate alone were no better than predicting none, and Fe, Co and Ni on silica came out about 1 J/m² too low. So the least change is supported only for a change of metal. A single contact angle, fitted to all pairs, does better, at 0.60. Pairs that reacted in the laboratory were left out, though some are allowed here, such as Ti on MgO. The angle was not scored, and the height and the barrier are unchecked. Three pairs that were found later, on Y₂O₃ and BaTiO₃, were missed by 0.4 to 0.6 J/m², and leave those figures nearly as they are. Only 16 of the listed crystals were compared, so the rest are unchecked, as are films of Sb, Bi and compounds.", "properties": {"work of adhesion": {"bar": "missed, with an error in a change of 0.73 J/m² where at most 0.45 was allowed, and 73% of signs right where 80% were needed", "least_change_taken_as_resolved": "0.8 J/m²"}}, "failed": {"a work of adhesion's change between two substrates": "an error in a change of 0.68 J/m², against a bar of 0.45 and 0.60 for predicting no change"}}, "work_of_adhesion_J_per_m2": 0.85, "work_to_part_J_per_m2": 0.85, "work_to_part_before_sides_relax_J_per_m2": 1.24, "work_to_part_by_PET_MAD_J_per_m2": 0.52, "contact_angle_degrees": 123, "metal_surface_energy_J_per_m2": 1.85, "ceramic_surface_energy_mean_of_both_faces_J_per_m2": 0.93, "first_layer_above_highest_ceramic_atom_angstrom": 2.58, "first_layer_to_nearest_ceramic_atom": {"Cu–Ca": {"least_angstrom": 2.91, "mean_angstrom": 3.09}, "Cu–O": {"least_angstrom": 2.1, "mean_angstrom": 3.07}}, "area_angstrom2": 80.0, "film_principal_strains": [0.0045, -0.0334], "angle_as_laid_between_film_shortest_in_plane_bond_and_face_shortest_repeat_degrees": 5.2, "k_mesh": [4, 3, 1], "electron_barrier_with_HSE06_edges_eV": 2.82, "ceramic_HSE06_gap_on_its_mesh_eV": 5.31, "barrier_range_over_the_middle_atoms_eV": 0.41, "barrier_definition": "The bulk's HSE06 conduction edge, lined up on the electrostatic potential at the slab's middle atoms, less the slab's r²SCAN+rVV10 Fermi level. The range is the span of those atoms' line-ups. That span is between single sites of a thin, relaxed slab, and isn't the mean's error. In 101 test designs the innermost atoms alone moved the mean by at most about 0.25 eV.", "bulk_HSE06_and_r2SCAN_edges_seconds_on_16_CPUs": 8, "structure_relaxed_by_PET_MAD": {"cell_angstrom": [[3.38, 6.76, 0.0], [-10.139, 3.38, 0.0], [0.0, 0.0, 27.19]], "elements": ["Ca", "Ca", "Ca", "Ca", "Ca", "Ca", "Ca", "O", "O", "O", "O", "O", "O", "O", "Ca", "Ca", "Ca", "Ca", "Ca", "Ca", "Ca", "O", "O", "O", "O", "O", "O", "O", "Ca", "Ca", "Ca", "Ca", "Ca", "Ca", "Ca", "O", "O", "O", "O", "O", "O", "O", "Ca", "Ca", "Ca", "Ca", "Ca", "Ca", "Ca", "O", "O", "O", "O", "O", "O", "O", "Cu", "Cu", "Cu", "Cu", "Cu", "Cu", "Cu", "Cu", "Cu", "Cu", "Cu", "Cu", "Cu", "Cu", "Cu", "Cu", "Cu", "Cu", "Cu", "Cu", "Cu", "Cu", "Cu", "Cu", "Cu", "Cu", "Cu", "Cu", "Cu", "Cu", "Cu", "Cu", "Cu", "Cu", "Cu", "Cu", "Cu", "Cu", "Cu", "Cu", "Cu", "Cu", "Cu", "Cu", "Cu", "Cu", "Cu", "Cu", "Cu", "Cu", "Cu", "Cu", "Cu", "Cu", "Cu", "Cu", "Cu", "Cu", "Cu", "Cu"], "positions_angstrom": [[-5.07, 5.069, 5.5], [-5.07, 8.449, 5.5], [-1.69, 5.069, 5.5], [-1.69, 8.449, 5.5], [-8.45, 5.069, 5.5], [1.69, 5.069, 5.5], [-1.69, 1.689, 5.5], [-6.76, 6.759, 5.522], [-6.76, 10.139, 5.522], [-3.38, 6.759, 5.522], [-6.76, 3.379, 5.522], [0.0, 3.379, 5.522], [0.0, 6.759, 5.522], [-3.38, 3.379, 5.522], [-6.76, 3.38, 7.859], [-6.76, 6.76, 7.859], [-3.38, 3.38, 7.859], [-3.38, 6.76, 7.859], [0.0, 0.0, 7.859], [0.0, 3.38, 7.859], [0.0, 6.76, 7.859], [-5.07, 5.07, 7.859], [-5.07, 8.45, 7.859], [-1.69, 5.07, 7.859], [-5.07, 1.69, 7.859], [-8.45, 5.07, 7.859], [1.69, 5.07, 7.859], [-1.69, 1.69, 7.859], [-5.072, 5.064, 10.281], [-5.073, 8.435, 10.251], [-1.69, 5.064, 10.264], [-5.064, 1.678, 10.24], [-8.443, 5.074, 10.283], [1.686, 5.073, 10.279], [-1.689, 1.697, 10.253], [-6.78, 6.749, 10.312], [3.384, 6.762, 10.273], [-3.398, 6.738, 10.27], [-6.76, 3.396, 10.268], [0.042, 3.382, 10.303], [0.019, 6.745, 10.261], [-3.398, 3.391, 10.27], [-6.75, 3.277, 12.64], [-6.733, 6.801, 12.741], [-3.358, 3.347, 12.694], [-3.353, 6.752, 12.695], [-10.134, 3.406, 12.655], [-0.05, 3.387, 12.743], [-0.029, 6.794, 12.678], [-5.112, 5.038, 12.779], [-5.079, 8.435, 12.534], [-1.688, 5.066, 12.558], [-5.068, 1.666, 12.524], [-8.408, 5.037, 12.782], [1.701, 5.116, 12.798], [-1.675, 1.705, 12.533], [-4.458, 7.139, 15.565], [-3.36, 9.442, 15.54], [-5.822, 9.121, 15.427], [-8.318, 8.784, 14.935], [-2.085, 11.668, 14.886], [-4.759, 11.464, 14.891], [-7.19, 11.142, 15.514], [-9.623, 10.917, 15.573], [-1.975, 7.398, 15.517], [-3.547, 13.566, 15.648], [-6.04, 13.393, 15.629], [-8.523, 13.189, 15.559], [-0.872, 9.615, 15.568], [-7.393, 15.456, 15.488], [0.302, 11.874, 15.526], [-3.127, 6.575, 17.577], [-2.034, 8.845, 17.601], [-4.491, 8.622, 17.585], [-6.965, 8.401, 17.513], [-0.897, 11.094, 17.538], [-3.333, 10.948, 17.367], [-5.778, 10.651, 17.448], [-8.299, 10.385, 17.571], [-10.807, 10.173, 17.583], [-2.215, 13.111, 17.604], [-4.725, 12.878, 17.628], [-7.201, 12.633, 17.61], [-9.683, 12.42, 17.599], [-6.031, 14.943, 17.512], [-8.532, 14.675, 17.586], [-1.809, 5.977, 19.634], [-0.682, 8.23, 19.634], [-3.161, 8.005, 19.634], [-5.639, 7.779, 19.634], [0.444, 10.483, 19.634], [-2.034, 10.258, 19.634], [-4.513, 10.032, 19.634], [-6.991, 9.807, 19.634], [-9.47, 9.582, 19.634], [-0.908, 12.511, 19.634], [-3.386, 12.286, 19.634], [-5.864, 12.06, 19.634], [-8.343, 11.835, 19.634], [-4.738, 14.314, 19.634], [-7.216, 14.088, 19.634], [-4.362, 7.178, 21.69], [-3.236, 9.432, 21.69], [-5.714, 9.206, 21.69], [-8.193, 8.981, 21.69], [-2.109, 11.685, 21.69], [-4.588, 11.46, 21.69], [-7.066, 11.234, 21.69], [-9.545, 11.009, 21.69], [-1.884, 7.404, 21.69], [-3.461, 13.713, 21.69], [-5.94, 13.487, 21.69], [-8.418, 13.262, 21.69], [-0.757, 9.657, 21.69], [-7.292, 15.515, 21.69], [0.369, 11.91, 21.69]]}, "structure_relaxed_by_DFT": {"cell_angstrom": [[3.38, 6.76, 0.0], [-10.139, 3.38, 0.0], [0.0, 0.0, 27.19]], "elements": ["Ca", "Ca", "Ca", "Ca", "Ca", "Ca", "Ca", "O", "O", "O", "O", "O", "O", "O", "Ca", "Ca", "Ca", "Ca", "Ca", "Ca", "Ca", "O", "O", "O", "O", "O", "O", "O", "Ca", "Ca", "Ca", "Ca", "Ca", "Ca", "Ca", "O", "O", "O", "O", "O", "O", "O", "Ca", "Ca", "Ca", "Ca", "Ca", "Ca", "Ca", "O", "O", "O", "O", "O", "O", "O", "Cu", "Cu", "Cu", "Cu", "Cu", "Cu", "Cu", "Cu", "Cu", "Cu", "Cu", "Cu", "Cu", "Cu", "Cu", "Cu", "Cu", "Cu", "Cu", "Cu", "Cu", "Cu", "Cu", "Cu", "Cu", "Cu", "Cu", "Cu", "Cu", "Cu", "Cu", "Cu", "Cu", "Cu", "Cu", "Cu", "Cu", "Cu", "Cu", "Cu", "Cu", "Cu", "Cu", "Cu", "Cu", "Cu", "Cu", "Cu", "Cu", "Cu", "Cu", "Cu", "Cu", "Cu", "Cu", "Cu", "Cu", "Cu", "Cu", "Cu"], "positions_angstrom": [[-5.07, 5.069, 5.5], [-5.07, 8.449, 5.5], [-1.69, 5.069, 5.5], [-1.69, 8.449, 5.5], [-8.45, 5.069, 5.5], [1.69, 5.069, 5.5], [-1.69, 1.689, 5.5], [-6.76, 6.759, 5.522], [-6.76, 10.139, 5.522], [-3.38, 6.759, 5.522], [-6.76, 3.379, 5.522], [0.0, 3.379, 5.522], [0.0, 6.759, 5.522], [-3.38, 3.379, 5.522], [-6.76, 3.38, 7.859], [-6.76, 6.76, 7.859], [-3.38, 3.38, 7.859], [-3.38, 6.76, 7.859], [0.0, 0.0, 7.859], [0.0, 3.38, 7.859], [0.0, 6.76, 7.859], [-5.07, 5.07, 7.859], [-5.07, 8.45, 7.859], [-1.69, 5.07, 7.859], [-5.07, 1.69, 7.859], [-8.45, 5.07, 7.859], [1.69, 5.07, 7.859], [-1.69, 1.69, 7.859], [-5.07, 5.061, 10.266], [-5.07, 8.436, 10.239], [-1.69, 5.064, 10.251], [-5.063, 1.676, 10.229], [-8.444, 5.07, 10.269], [1.686, 5.075, 10.264], [-1.689, 1.698, 10.244], [-6.779, 6.747, 10.321], [3.384, 6.76, 10.282], [-3.399, 6.735, 10.276], [-6.76, 3.394, 10.276], [0.042, 3.38, 10.313], [0.019, 6.743, 10.268], [-3.398, 3.39, 10.278], [-6.748, 3.269, 12.617], [-6.735, 6.799, 12.695], [-3.357, 3.345, 12.67], [-3.353, 6.75, 12.664], [-10.131, 3.403, 12.633], [-0.051, 3.391, 12.709], [-0.029, 6.796, 12.648], [-5.117, 5.039, 12.789], [-5.078, 8.432, 12.526], [-1.689, 5.062, 12.548], [-5.068, 1.662, 12.516], [-8.407, 5.033, 12.788], [1.704, 5.118, 12.805], [-1.676, 1.703, 12.528], [-4.464, 7.174, 15.523], [-3.371, 9.481, 15.524], [-5.835, 9.155, 15.418], [-8.333, 8.812, 14.904], [-2.097, 11.696, 14.857], [-4.771, 11.487, 14.85], [-7.203, 11.169, 15.482], [-9.636, 10.946, 15.528], [-1.988, 7.425, 15.48], [-3.563, 13.605, 15.594], [-6.061, 13.42, 15.589], [-8.537, 13.213, 15.524], [-0.881, 9.642, 15.539], [-7.41, 15.483, 15.453], [0.289, 11.902, 15.493], [-3.135, 6.578, 17.538], [-2.035, 8.841, 17.561], [-4.497, 8.62, 17.548], [-6.972, 8.392, 17.492], [-0.896, 11.097, 17.509], [-3.342, 10.932, 17.407], [-5.794, 10.653, 17.434], [-8.308, 10.381, 17.52], [-10.809, 10.174, 17.536], [-2.224, 13.106, 17.541], [-4.728, 12.875, 17.568], [-7.208, 12.634, 17.566], [-9.688, 12.42, 17.559], [-6.041, 14.939, 17.489], [-8.538, 14.682, 17.547], [-1.803, 5.975, 19.591], [-0.677, 8.228, 19.591], [-3.155, 8.003, 19.591], [-5.634, 7.777, 19.591], [0.45, 10.481, 19.591], [-2.029, 10.256, 19.591], [-4.507, 10.031, 19.591], [-6.986, 9.805, 19.591], [-9.464, 9.58, 19.591], [-0.902, 12.509, 19.591], [-3.38, 12.284, 19.591], [-5.859, 12.058, 19.591], [-8.337, 11.833, 19.591], [-4.732, 14.312, 19.591], [-7.211, 14.086, 19.591], [-4.357, 7.177, 21.647], [-3.23, 9.43, 21.647], [-5.709, 9.204, 21.647], [-8.187, 8.979, 21.647], [-2.104, 11.683, 21.647], [-4.582, 11.458, 21.647], [-7.061, 11.232, 21.647], [-9.539, 11.007, 21.647], [-1.878, 7.402, 21.647], [-3.456, 13.711, 21.647], [-5.934, 13.486, 21.647], [-8.412, 13.26, 21.647], [-0.752, 9.655, 21.647], [-7.286, 15.513, 21.647], [0.375, 11.908, 21.647]]}, "run_times": ["search of a film's placings with PET-MAD (116 atoms): 76 s on 16 vCPUs (Intel Xeon).", "r²SCAN+rVV10 relaxation of a slab, 5 runs (56 to 116 atoms): 45 to 685 s each on 16 vCPUs (AMD EPYC).", "r²SCAN+rVV10 levels of a slab (116 atoms): 142 s on 16 vCPUs (AMD EPYC)."]}